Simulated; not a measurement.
{"formula": "YbCd6", "space_group": "I23", "property": "sound speeds, the Debye temperature, and rough estimates of the thermal conductivity", "method": {"name": "Christoffel's equation for sound, starting from the crystal as relaxed in PBE", "program": "dft", "in_general": "The elastic constants, from strained cells in the ground state's own method, give the speeds and the Debye temperature. Cahill's model gives the conductivity of a glass, and Slack's formula a rough one for the crystal, with no scattering calculated and the anharmonicity guessed from Poisson's ratio. In our test on 51 measured crystals, with r²SCAN's elastic constants, Slack's was typically off by a factor of 2.6, either way. The ground state's own program gives the stresses. Our own scripts fit the elastic constants to them, and apply the published formulas.", "caveats": ["In the real crystal, the Cd₄ tetrahedron at the centre of each cluster takes several orientations at random. Here they all have the same idealised one, with corners on the threefold axes."]}, "caution": "Some of these results are doubtful; see the notes after them.", "structure": {"cell": {"a": 15.815}, "sites": [["Yb", "24f", -0.0017, 0.1879, 0.3008], ["Cd", "24f", -0.0001, 0.2387, 0.0929], ["Cd", "8c", 0.4341, 0.4341, 0.4341], ["Cd", "24f", 0.2004, 0.1173, 0.3394], ["Cd", "8c", 0.1574, 0.1574, 0.1574], ["Cd", "24f", -0.0013, 0.4041, 0.3448], ["Cd", "12d", 0.4062, 0, 0], ["Cd", "8c", 0.8284, 0.8284, 0.8284], ["Cd", "24f", 0.7994, 0.8842, 0.655], ["Cd", "12e", 0.1887, 0, 0.5]], "relaxed_in": "PBE", "starting_structure": "one of 1971 from the Crystallography Open Database, in which we moved one misplaced Cd site"}, "values": {"longitudinal_sound_speed_of_a_polycrystal_in_km/s": null, "shear_sound_speed_of_a_polycrystal_in_km/s": null, "Debye_mean_of_the_sound_speeds_in_km/s": null, "highest_sound_speed_in_any_direction_in_km/s": null, "lowest_sound_speed_in_any_direction_in_km/s": null, "acoustic_impedance_of_a_polycrystal_in_MRayl": null, "Debye_temperature_from_the_elastic_constants_in_K": null, "least_lattice_thermal_conductivity_at_300_K_by_Cahill's_model_in_W/(m_K)": null, "lattice_thermal_conductivity_at_300_K_by_Slack's_formula_in_W/(m_K)": null}, "notes_on_the_results": {"notes": ["Sound, from the elastic constants by the DFT code's PBE: there are no speeds to give.", "Stiffness: a strain of about 2% moves atoms by up to 0.74 Å, too far for the stresses to be taken as linear in it, so there are no reliable elastic constants. The crystal is very soft along that motion, or unstable. Atoms of the site Cd2 move furthest, one of them roughly along [110], under the strain ε₃ = −2%, ε₆ = +3%.", "A linear fit to the stresses all the same gives, in GPa, C₁₁ = 80.2, C₁₂ = 29.9, C₄₄ = 14.3 (atoms relaxed under strains of about 2%). Hill's mean of those gives a bulk modulus of 46.7 GPa and a shear modulus of 18.0 GPa. These numbers may be far off, and don't count as results."]}, "run_times": {"this_calculation": ["PBE relaxation in a fixed cell for the elastic constants, 2 runs (84 atoms, 4×4×4 k-mesh): 3.4 h (12 steps) and 6.3 h (10 steps) on 32 vCPUs."]}}